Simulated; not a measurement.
{"formula": "Cu3Pt3Se8", "space_group": "R-3m", "property": "Bader charges", "method": {"name": "r²SCAN, with Bader's analysis of the density", "program": "our DFT code", "known_error": "In our tests on over 100 crystals, our DFT code's and VASP's mean charges of an element differed by 0.01 e in the median, and by about 0.3 e at most, in perchlorates, where our DFT code's match a calculation with all the electrons."}, "notes": ["Sites are numbered by element in the order of the structure's list, and are given only where an element's atoms differ by 0.05 e or more.", "A Bader charge is not an oxidation state: in a salt it's usually smaller, and in an alloy it also counts how the atoms share the space.", "Our own script averages the atoms' charges, and gives any maximum of the density on a bond between two like atoms of a non-metal or metalloid to those atoms.", "Electrons between the atoms, as in an electride, count as an atom's unless the density has a maximum there.", "The values leave out spin–orbit coupling."], "caution": "The crystal's structure or ground state is in some doubt; see the notes after the results.", "values": {"mean_charges_e": {"Cu": 0.45, "Pt": 0.2, "Se": -0.25}, "charges_of_unlike_sites_e": {"Cu1": 0.57, "Cu2": 0.39, "Se1": -0.11, "Se2": -0.29}, "mean_basin_volumes_Å3": {"Cu": 14.4, "Pt": 17.7, "Se": 24.8}}, "structure": {"cell": {"a": 7.455, "c": 18.395}, "sites": [["Cu", "3a", 0, 0, 0], ["Cu", "6c", 0, 0, 0.4255], ["Pt", "9d", 0.5, 0, 0.5], ["Se", "6c", 0, 0, 0.2378], ["Se", "18h", 0.1528, 0.8472, 0.0887]], "relaxed_in": "r²SCAN", "starting_structure": "a calculated one from the Alexandria database"}, "ground_state": {"method": "r²SCAN", "program": "our DFT code", "energy_above_hull_meV_per_atom": 29, "magnetic_order": "antiferromagnetic", "kind_of_order_is_decided_in_this_method": false}, "notes_on_the_results": {"notes": ["The remaining notes are on the crystal's structure and ground state.", "The magnetic order is undecided, since the lowest states are too close to rank with confidence. Only some starts reach its moments, and DFT often gives such a metal moments that the real one lacks, so this one's may not be real."]}, "run_times": {"this_property": ["Our DFT code, r²SCAN single point with Bader charges (28 atoms, 200 k-points, spin-polarised): 3.0 min on 16 vCPUs (AMD EPYC)."]}}